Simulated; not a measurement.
{"formula": "Rb3SbO4", "space_group": "I-42m", "property": "effective masses", "method": {"name": "r²SCAN+rVV10 without spin–orbit coupling or phonons, as the bare bands' conductivity masses, averaged over each edge's carriers at 300 K", "program": "The DFT code and BoltzTraP2 26.3.1", "known_error": "We have no test on bands as narrow as its holes', whose masses depend strongly on the functional, and whose real carriers often hop as small polarons, while in our tests the electrons' masses of 12 semiconductors were 8% off HSE06's."}, "notes": ["A carrier's mass is the harmonic mean over directions.", "The distance to the next band is the least at one k-point, among the states within 0.1 eV of the edge.", "Coordinates of k are in the reciprocal axes of the conventional cell.", "The remaining notes are on the crystal's structure and ground state.", "The gap in r²SCAN+rVV10 is typically 20 to 30% too narrow, by our tests."], "caution": "The crystal's structure or ground state is in some doubt; see the notes after the results.", "values": {"electron_mass_mₑ": 0.49, "electron_masses_by_direction_mₑ": {"in the ab plane": 0.49, "along c": 0.47}, "electron_density_of_states_mass_mₑ": 0.48, "effective_density_of_conduction_states_at_300_K_per_cm3": 8.3e+18, "conduction_bottom_at": "Γ", "distance_to_the_next_conduction_band_eV": 3.27, "hole_mass_mₑ": 5.8, "hole_masses_by_direction_mₑ": {"in the ab plane": 8.4, "along c": 3.5}, "hole_density_of_states_mass_mₑ": 5.7, "effective_density_of_valence_states_at_300_K_per_cm3": 3.4e+20, "valence_top_at": "zone-boundary point k = (0, 0, 1)", "distance_to_the_next_valence_band_eV": 0.03}, "structure": {"cell": {"a": 5.95, "c": 10.925}, "sites": [["Rb", "2a", 0, 0, 0], ["Rb", "4d", 0, 0.5, 0.25], ["Sb", "2b", 0, 0, 0.5], ["O", "8i", 0.1845, 0.1845, 0.4019]], "relaxed_in": "r²SCAN+rVV10", "starting_structure": "a calculated one, made by putting other elements into a structure from the Materials Project or the Crystallography Open Database and relaxing it with the learned potential PET-OMat"}, "ground_state": {"method": "r²SCAN+rVV10", "program": "dft", "energy_above_hull_meV_per_atom": 61, "magnetic_order": "none"}, "notes_on_the_results": {"notes": ["The remaining notes are on the crystal's structure and ground state.", "The crystal lies 61 meV per atom above another structure of this formula, one from Alexandria in space group Pnma."]}, "run_times": {"this_property": ["r²SCAN+rVV10 single point with band energies, 3 runs (8 atoms, 75 k-points): from 9 s (bands at 16 k-points) to 16 s (bands at 67 k-points) on 4 vCPUs (Intel Xeon), summing to 35 s.", "r²SCAN+rVV10 single point with band energies, 3 runs (8 atoms, 75 k-points): from 9 s (bands at 161 k-points) to 27 s (bands at 320 k-points) on 16 vCPUs (Intel Xeon), summing to 47 s.", "BoltzTraP2, band interpolation and Boltzmann transport (8 atoms, 6 bands, 234 irreducible k-points): 9 s on 4 vCPUs (AMD EPYC).", "Together these used 15 vCPU-minutes."]}}